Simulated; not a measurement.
{"formula": "Fe2Ga", "space_group": "Pnma", "property": "magnetic moments under pressure", "method": {"name": "r²SCAN, from cells of slightly less and more volume with the shape and atoms relaxed, at 0 K", "program": "dft", "known_error": "In our tests of r²SCAN on three strongly magnetic metals, the net moment's fall with pressure was within 12% of the measured one in two of them, but three times too small in YFe₂, and in 29 crystals whose d ln m/d ln V was 1 or more, another meta-GGA found no magnetic order in half, and typically differed by a factor of two in the rest."}, "notes": ["The remaining notes are on the crystal's structure and ground state.", "r²SCAN puts the magnetic metals Cr, Fe and Co too low in energy beside many of their compounds, so one that has been made can seem unstable, most of all where that element is among its competing phases.", "r²SCAN can give a metal moments that are too large, or that the real one lacks, and can choose the wrong order."], "caution": "Some of these results are doubtful; see the notes after them.", "values": {"log_moment_slope_with_log_volume": null, "hydrostatic_bulk_modulus_GPa": null}, "structure": {"cell": {"a": 5.209, "b": 3.724, "c": 7.692}, "sites": [["Fe", "4c", 0.0981, 0.25, 0.2525], ["Fe", "4c", 0.142, 0.25, 0.9147], ["Ga", "4c", 0.1534, 0.25, 0.5884]], "relaxed_in": "r²SCAN", "starting_structure": "a calculated one from the Alexandria database"}, "ground_state": {"method": "r²SCAN", "program": "dft", "energy_above_hull_meV_per_atom": 26, "magnetic_order": "ferromagnetic"}, "notes_on_the_results": {"notes": ["Under pressure the cell shears or folds, by up to 20.6%, so no slope is given.", "Its elastic constants didn't settle whether the structure is mechanically stable, and these results are for it with its symmetry kept."]}, "run_times": {"this_property": ["r²SCAN relaxation in a fixed cell, 6 runs (12 atoms, 600 k-points, spin-polarised): from 25 s (1 step) to 76 s (5 steps) on 16 vCPUs (AMD EPYC), summing to 5.9 min."]}}